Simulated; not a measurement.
{"series": "The slip by 1/2[1 1 0] on (0 0 1) in L1₂ crystals", "what_changes": "the crystal", "about": "These values are gathered from the members' own records, and the series may have further members that aren't given here. A pair of members is compared in the methods that have both. The methods disagree on it if two put it in opposite orders, each by more than any stated margin, and it's otherwise too close to tell if one is within that margin. Signs are counted likewise. A percentage is null where the mean size is within the margin. Agreement between methods doesn't show that they're right.", "quantities": [{"quantity": "the highest energy on the straight path, in mJ/m²", "methods_and_checks": [{"for": ["Al3Sc", "Ni3Si", "Ni3Ga", "Cu3Pd", "Cu3Pt", "Cu3Au", "Ir3Ta", "Pt3Ti"], "about": "r²SCAN relaxed a member in the DFT code, with plane waves and PAW, and any other functional is a single point on that structure, scaled to its own volume but for HSE06 and TASK. The energy of slip hasn't been checked against measurements."}, {"for": ["Ni3Al", "Ni3Fe", "Pt3Co"], "about": "The energy of slip hasn't been checked against measurements."}], "members": [{"member": "Al3Sc", "r2SCAN": 1143.0, "PBEsol": 1081.0, "RPBE": 935.0, "LDA": 1129.0}, {"member": "Ni3Al"}, {"member": "Ni3Si", "note": "For 4 of the structures r²SCAN's search found a state with moments on most atoms of an element, of up to 0.3 μB, and up to 0.5 meV an atom lower. The host isn't a magnet, so that was taken as the functional's error, and the state without spin is given.", "r2SCAN": 1638.0, "PBEsol": 1628.0, "RPBE": 1372.0, "LDA": 1676.0}, {"member": "Ni3Fe"}, {"member": "Ni3Ga", "r2SCAN": 1118.0, "PBEsol": 1120.0, "RPBE": 917.0, "LDA": 1149.0}, {"member": "Cu3Pd", "r2SCAN": 815.0, "PBEsol": 889.0, "RPBE": 698.0, "LDA": 927.0}, {"member": "Cu3Pt", "r2SCAN": 850.0, "PBEsol": 926.0, "RPBE": 731.0, "LDA": 959.0}, {"member": "Cu3Au", "r2SCAN": 684.0, "PBEsol": 763.0, "RPBE": 568.0, "LDA": 799.0}, {"member": "Ir3Ta", "r2SCAN": 2041.0, "PBEsol": 2072.0, "RPBE": 1830.0, "LDA": 2081.0}, {"member": "Pt3Ti", "r2SCAN": 900.0, "PBEsol": 1015.0, "RPBE": 837.0, "LDA": 1024.0}, {"member": "Pt3Co"}]}]}